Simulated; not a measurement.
{"formula": "Na2CuF4", "space_group": "P2_1/c", "property": "band gap", "method": {"name": "HSE06, without phonons or spin–orbit coupling", "program": "dft", "known_error": "In our tests on 44 magnetic insulators of 3d metals, HSE06 missed the measured gap, mostly an edge of absorption, by 0.7 eV on average, and was usually too wide."}, "notes": ["Whether the gap is direct is judged in the zone of the magnetic cell, which is twice as large as the crystal's primitive cell and folds its bands.", "Excitations within a partly filled d shell can absorb light far below this gap.", "The remaining notes are on the crystal's structure and ground state.", "A crystal with this formula and space group has been made, but this one began from another, predicted structure, and needn't have the same arrangement of atoms.", "r²SCAN can choose the wrong magnetic order, or give one to a crystal that really has none."], "caution": "The crystal's structure or ground state is in some doubt; see the notes after the results.", "structure": {"cell": {"a": 3.298, "b": 5.506, "c": 9.745, "beta": 92.74}, "sites": [["Na", "4e", 0.2769, 0.0404, 0.3482], ["Cu", "2a", 0, 0, 0], ["F", "4e", 0.2173, 0.6728, 0.6533], ["F", "4e", 0.2255, 0.2111, 0.5719]], "relaxed_in": "r²SCAN", "starting_structure": "a calculated one from the Open Quantum Materials Database"}, "values": {"band_gap_eV": 5.43, "gap_type": "direct", "least_direct_gap_eV": 5.43, "sizes_of_the_largest_moments_within_atomic_spheres_μB": {"Cu": 0.8}}, "ground_state": {"method": "r²SCAN", "program": "dft", "energy_above_hull_meV_per_atom": 13, "band_gap_eV": 2.52, "magnetic_order": "antiferromagnetic"}, "notes_on_the_results": {"notes": ["The remaining notes are on the crystal's structure and ground state.", "The crystal lies 13 meV per atom above another structure of this formula, a measured one (COD 7222943) in space group P2_1/c too but with its atoms arranged differently."]}, "run_times": {"this_property": ["HSE06 single point with band energies (28 atoms, 24 k-points, bands at 4 k-points, spin-polarised): 2.6 min on 16 vCPUs (Intel Xeon)."]}}